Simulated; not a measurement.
{"formula": "Ba5Sr4Ca4", "space_group": "Cm", "property": "magnetic moments under pressure", "method": {"name": "r²SCAN, from cells of slightly less and more volume with the shape and atoms relaxed, at 0 K", "program": "dft", "known_error": "In our tests of r²SCAN on three strongly magnetic metals, the net moment's fall with pressure was within 12% of the measured one in two of them, but three times too small in YFe₂, and in 29 crystals whose d ln m/d ln V was 1 or more, another meta-GGA found no magnetic order in half, and typically differed by a factor of two in the rest."}, "caution": "Some of these results are doubtful; see the notes after them.", "values": {"log_moment_slope_with_log_volume": -0.06, "hydrostatic_bulk_modulus_GPa": 11.0}, "structure": {"cell": {"a": 24.94, "b": 4.654, "c": 17.685, "beta": 134.7}, "sites": [["Ba", "2a", 0, 0, 0], ["Ba", "2a", 0.0969, 0, 0.69], ["Ba", "2a", 0.2396, 0, 0.0804], ["Ba", "2a", 0.5313, 0, 0.8228], ["Ba", "2a", 0.8268, 0, 0.5742], ["Sr", "2a", 0.2966, 0, 0.7421], ["Sr", "2a", 0.3995, 0, 0.4507], ["Sr", "2a", 0.6983, 0, 0.2407], ["Sr", "2a", 0.7941, 0, 0.9422], ["Ca", "2a", 0.135, 0, 0.359], ["Ca", "2a", 0.4704, 0, 0.1673], ["Ca", "2a", 0.608, 0, 0.5029], ["Ca", "2a", 0.9343, 0, 0.2992]], "relaxed_in": "r²SCAN", "starting_structure": "a calculated one from the Alexandria database"}, "ground_state": {"method": "r²SCAN", "program": "dft", "energy_above_hull_meV_per_atom": 13, "magnetic_order": "ferromagnetic"}, "notes_on_the_results": {"notes": ["With 2% less and more volume (steps of 0.02 in ln V), and the shape and atoms relaxed, in the same magnetic order, the pressure changes by +0.23 and −0.21 GPa, which is a bulk modulus of 11.0 GPa. Each 1% of volume changes a by 0.35%, b by 0.23% and c by 0.41%, and the angles too.", "The integral of the spin density's size, which is 0.57 μB per atom, changes by +0.10% when squeezed and by −0.15% when stretched, so d ln m/d ln V is −0.06. The net moment changes by +0.014 and −0.023 μB per formula unit.", "Its elastic constants didn't settle whether the structure is mechanically stable, and these results are for it with its symmetry kept.", "The remaining notes are on the crystal's structure and ground state.", "The crystal's relaxation began in space group I4/m with 13 atoms in the primitive cell, and didn't keep that symmetry.", "DFT often gives a metal weak moments that the real one lacks, so this one's may not be real."]}, "run_times": {"this_property": ["r²SCAN relaxation in a fixed cell, 7 runs (13 atoms, 135 k-points, spin-polarised): from 5.1 min (1 step) to 15 min (5 steps) on 16 vCPUs (Intel Xeon), summing to 69 min."]}}